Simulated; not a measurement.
{"formula": "Zn3AsP", "space_group": "P2_1/m", "property": "Bader charges", "method": {"name": "r²SCAN, with Bader's analysis of the density", "program": "our DFT code", "known_error": "In our tests on over 100 crystals, our DFT code's and VASP's mean charges of an element differed by 0.01 e in the median, and by about 0.3 e at most, in perchlorates, where our DFT code's match a calculation with all the electrons."}, "notes": ["Sites are numbered by element in the order of the structure's list, and are given only where an element's atoms differ by 0.05 e or more.", "A Bader charge is not an oxidation state: in a salt it's usually smaller, and in an alloy it also counts how the atoms share the space.", "Our own script averages the atoms' charges, and gives any maximum of the density on a bond between two like atoms of a non-metal or metalloid to those atoms."], "caution": "The crystal's structure or ground state is in some doubt; see the notes after the results.", "values": {"mean_charges_e": {"Zn": 0.63, "As": -0.95, "P": -0.95}, "charges_of_unlike_sites_e": {"Zn1": 0.59, "Zn2": 0.62, "Zn3": 0.69}, "mean_basin_volumes_Å3": {"Zn": 14.8, "As": 27.1, "P": 25.2}}, "structure": {"cell": {"a": 5.61, "b": 4.101, "c": 8.419, "beta": 91.51}, "sites": [["Zn", "2e", 0.0048, 0.25, 0.3447], ["Zn", "2e", 0.4878, 0.25, 0.3478], ["Zn", "2e", 0.8139, 0.25, 0.006], ["As", "2e", 0.2522, 0.25, 0.606], ["P", "2e", 0.2457, 0.25, 0.1109]], "relaxed_in": "r²SCAN", "starting_structure": "a calculated one from the Alexandria database"}, "ground_state": {"method": "r²SCAN", "program": "our DFT code", "energy_above_hull_meV_per_atom": 86, "magnetic_order": "none"}, "notes_on_the_results": {"notes": ["The remaining notes are on the crystal's structure and ground state.", "In r²SCAN, a gap as narrow as this crystal's is often half the real one, or less."]}, "run_times": {"this_property": ["Our DFT code, r²SCAN single point with Bader charges (10 atoms, 210 k-points): 17 s on 4 vCPUs (AMD EPYC)."]}}